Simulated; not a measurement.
{"material": "Pt(001) on Re-ended ReB₂(0001) (rhenium diboride structure)", "family": "metal films on borides", "design": {"metal": "Pt(001)", "substrate": "ReB2(0001):Re"}, "interface": "Pt(001) on Re-ended ReB₂(0001) (rhenium diboride structure)", "metal_structure": "fcc", "model": "A clean film on a clean face, at 0 K. It is strained to a common cell with at least six of its atoms to a layer, and never to a smaller one or a multiple of that, even where the two lattices match, so it usually meets the face at many different sites. The work of adhesion is the work to part them, or twice the metal's surface energy if that is less. The contact angle follows from it by the Young–Dupré equation.", "method": "r²SCAN+rVV10 with PAW at 450 eV, in the DFT code. The learned potential PET-MAD searched for the face's reconstruction and the film's placing, and DFT relaxed the lowest that it found, with the ceramic's lower half held and the film's outer layers rigid. There is no dipole correction. Each material's crystal and surface energy, and an insulator's band edges, were calculated once beforehand, and aren't among this design's timed runs.", "check_against_measurements": {"summary": "The work of adhesion was compared with published wetting, mostly read at second hand (Samsonov 1973, Passerone 2006 and 2007, and others). Nearly all is of liquid drops, whose works were divided by 0.78, the median ratio of the liquids' measured tensions to the calculated surface energies. On 18 pairs, changes were 1.21 J/m² off, against 1.36 for predicting none. All 18 were calculated to wet fully, though 13 were measured at over 90°, perhaps on oxidised faces. Each value is then twice the metal's surface energy, whatever the substrate. With one disputed pair, Cu on TiB₂, the method is no better than predicting no change. The height is unchecked. Those pairs are all on TiB₂, ZrB₂ and HfB₂, so the other borides are unchecked, as are films of Sb, Bi and compounds.", "properties": {"work of adhesion": {"bar": "missed, with an error in a change of 1.21 J/m² where at most 0.45 was allowed, and 55% of signs right where 80% were needed", "least_change_taken_as_resolved": "1.3 J/m²"}}}, "warnings": ["This face's ending names its highest atoms, or an ionic crystal's highest cation, which needn't make up its whole outer plane."], "caution": "Some of these results are doubtful; see the notes after them.", "work_of_adhesion_J_per_m2": 5.0, "work_to_part_J_per_m2": 5.44, "work_to_part_before_sides_relax_J_per_m2": 6.27, "work_to_part_by_PET_MAD_J_per_m2": 4.85, "given_back_as_sides_relax_J_per_m2": {"film": 0.73, "ceramic": 0.1}, "contact_angle_degrees": 0, "metal_surface_energy_J_per_m2": 2.5, "ceramic_surface_energy_mean_of_both_faces_J_per_m2": 4.27, "first_layer_above_highest_ceramic_atom_angstrom": 2.06, "first_layer_to_nearest_ceramic_atom": {"Pt–Re": {"least_angstrom": 2.55, "mean_angstrom": 2.63, "film_atoms": 11, "film_atoms_near_the_least": 11, "near_means_within_angstrom": 0.35}, "Pt–B": {"least_angstrom": 3.45, "mean_angstrom": 3.57, "film_atoms": 11, "film_atoms_near_the_least": 10, "near_means_within_angstrom": 0.35}}, "in_the_top_angstrom_of_a_cell_of_the_bare_face": "1 Re", "area_angstrom2": 87.2, "film_principal_strains": [0.0437, -0.014], "angle_as_laid_between_film_shortest_in_plane_bond_and_face_shortest_repeat_degrees": 13.9, "k_mesh": [3, 3, 1], "crystals": ["ReB₂ is indexed in P63/mmc, with a = 2.897 Å, c = 7.457 Å, as DFT relaxed it. It started from the Crystallography Open Database's entry 2310090, which PET-MAD relaxed first."], "structure_relaxed_by_PET_MAD": {"cell_angstrom": [[4.346, 7.527, 0.0], [-10.14, 2.509, 0.0], [0.0, 0.0, 32.1]], "elements": ["Re", "Re", "Re", "Re", "Re", "Re", "Re", "Re", "Re", "Re", "Re", "Re", "B", "B", "B", "B", "B", "B", "B", "B", "B", "B", "B", "B", "B", "B", "B", "B", "B", "B", "B", "B", "B", "B", "B", "B", "Re", "Re", "Re", "Re", "Re", "Re", "Re", "Re", "Re", "Re", "Re", "Re", "B", "B", "B", "B", "B", "B", "B", "B", "B", "B", "B", "B", "B", "B", "B", "B", "B", "B", "B", "B", "B", "B", "B", "B", "Re", "Re", "Re", "Re", "Re", "Re", "Re", "Re", "Re", "Re", "Re", "Re", "B", "B", "B", "B", "B", "B", "B", "B", "B", "B", "B", "B", "B", "B", "B", "B", "B", "B", "B", "B", "B", "B", "B", "B", "Re", "Re", "Re", "Re", "Re", "Re", "Re", "Re", "Re", "Re", "Re", "Re", "B", "B", "B", "B", "B", "B", "B", "B", "B", "B", "B", "B", "B", "B", "B", "B", "B", "B", "B", "B", "B", "B", "B", "B", "Pt", "Pt", "Pt", "Pt", "Pt", "Pt", "Pt", "Pt", "Pt", "Pt", "Pt", "Pt", "Pt", "Pt", "Pt", "Pt", "Pt", "Pt", "Pt", "Pt", "Pt", "Pt", "Pt", "Pt", "Pt", "Pt", "Pt", "Pt", "Pt", "Pt", "Pt", "Pt", "Pt", "Pt", "Pt", "Pt", "Pt", "Pt", "Pt", "Pt", "Pt", "Pt", "Pt", "Pt"], "positions_angstrom": [[-5.803, 6.673, 18.332], [-2.871, 6.666, 18.296], [-0.114, 6.774, 18.344], [-7.269, 4.202, 18.327], [-4.311, 4.19, 18.34], [-1.423, 4.221, 18.285], [1.44, 4.182, 18.298], [-4.332, 9.119, 18.32], [-5.811, 1.656, 18.36], [-2.834, 1.726, 18.331], [0.002, 1.617, 18.3], [2.888, 6.636, 18.329], [-7.251, 5.852, 16.858], [-4.353, 5.839, 16.862], [-1.449, 5.864, 16.835], [-8.686, 3.314, 16.873], [-5.797, 3.346, 16.896], [-2.883, 3.358, 16.862], [0.003, 3.332, 16.853], [-5.801, 8.338, 16.871], [-2.893, 8.351, 16.862], [0.007, 8.398, 16.89], [-1.45, 0.812, 16.869], [1.417, 5.867, 16.881], [-5.8, 6.676, 16.145], [-2.905, 6.684, 16.118], [-0.006, 6.712, 16.159], [-7.247, 4.174, 16.15], [-4.35, 4.176, 16.154], [-1.442, 4.188, 16.125], [1.442, 4.184, 16.134], [-4.345, 9.181, 16.147], [-5.799, 1.682, 16.168], [-2.891, 1.679, 16.154], [0.002, 1.655, 16.136], [2.888, 6.678, 16.151], [-7.245, 5.851, 14.622], [-4.35, 5.848, 14.621], [-1.446, 5.86, 14.611], [-8.691, 3.335, 14.628], [-5.795, 3.343, 14.637], [-2.896, 3.346, 14.623], [0.0, 3.341, 14.619], [-5.797, 8.356, 14.626], [-2.895, 8.362, 14.622], [-0.001, 8.371, 14.637], [-1.45, 0.83, 14.627], [1.442, 5.858, 14.631], [-5.797, 6.688, 13.111], [-2.899, 6.69, 13.107], [-0.001, 6.695, 13.112], [-7.245, 4.178, 13.114], [-4.348, 4.179, 13.112], [-1.45, 4.181, 13.107], [1.446, 4.182, 13.111], [-4.348, 9.195, 13.112], [-5.795, 1.672, 13.115], [-2.898, 1.672, 13.114], [-0.001, 1.668, 13.111], [2.895, 6.688, 13.114], [-7.246, 5.853, 12.396], [-4.348, 5.853, 12.395], [-1.45, 5.855, 12.391], [-8.693, 3.343, 12.398], [-5.796, 3.344, 12.401], [-2.899, 3.344, 12.396], [-0.002, 3.343, 12.394], [-5.797, 8.362, 12.398], [-2.899, 8.363, 12.395], [-0.002, 8.365, 12.401], [-1.451, 0.834, 12.398], [1.446, 5.854, 12.399], [-5.794, 6.691, 10.878], [-2.897, 6.691, 10.878], [0.0, 6.691, 10.878], [-7.243, 4.182, 10.878], [-4.346, 4.182, 10.878], [-1.449, 4.182, 10.878], [1.449, 4.182, 10.878], [-4.346, 9.2, 10.878], [-5.794, 1.673, 10.878], [-2.897, 1.673, 10.878], [0.0, 1.673, 10.878], [2.897, 6.691, 10.878], [-7.243, 5.854, 9.368], [-4.346, 5.854, 9.368], [-1.448, 5.854, 9.368], [-8.691, 3.345, 9.368], [-5.794, 3.345, 9.368], [-2.897, 3.345, 9.368], [0.0, 3.345, 9.368], [-5.794, 8.363, 9.368], [-2.897, 8.363, 9.368], [0.0, 8.363, 9.368], [-1.448, 0.836, 9.368], [1.449, 5.854, 9.368], [-5.794, 6.69, 8.676], [-2.897, 6.69, 8.676], [0.0, 6.69, 8.676], [-7.243, 4.182, 8.676], [-4.345, 4.182, 8.676], [-1.448, 4.182, 8.676], [1.449, 4.182, 8.676], [-4.345, 9.2, 8.676], [-5.794, 1.672, 8.676], [-2.897, 1.672, 8.676], [0.0, 1.672, 8.676], [2.898, 6.69, 8.676], [-7.242, 5.854, 7.167], [-4.345, 5.854, 7.167], [-1.448, 5.854, 7.167], [-8.691, 3.345, 7.167], [-5.794, 3.345, 7.167], [-2.896, 3.345, 7.167], [0.001, 3.345, 7.167], [-5.794, 8.363, 7.167], [-2.896, 8.363, 7.167], [0.001, 8.363, 7.167], [-1.448, 0.836, 7.167], [1.45, 5.854, 7.167], [-7.242, 7.526, 5.5], [-4.345, 7.526, 5.5], [-1.448, 7.526, 5.5], [-8.691, 5.017, 5.5], [-5.794, 5.017, 5.5], [-2.896, 5.017, 5.5], [0.001, 5.017, 5.5], [-5.794, 10.036, 5.5], [-7.242, 2.508, 5.5], [-4.345, 2.508, 5.5], [-1.448, 2.508, 5.5], [1.45, 7.526, 5.5], [1.45, 4.181, 5.547], [-5.793, 6.69, 5.547], [-2.896, 6.69, 5.547], [0.001, 1.672, 5.547], [-7.242, 4.181, 5.547], [-4.345, 4.181, 5.547], [-1.448, 4.181, 5.547], [2.898, 6.69, 5.547], [-4.345, 9.199, 5.547], [-5.793, 1.672, 5.547], [-2.896, 1.672, 5.547], [0.001, 6.69, 5.547], [-5.868, 3.476, 20.479], [2.791, 3.376, 20.497], [-0.002, 3.319, 20.323], [-2.696, 3.533, 20.482], [-4.238, 5.883, 20.487], [-5.727, 8.265, 20.487], [1.281, 5.905, 20.376], [-2.006, 7.38, 20.615], [-8.704, 3.207, 20.385], [2.97, 8.267, 20.42], [-4.171, 1.242, 20.524], [-6.087, 1.868, 22.625], [-7.972, 4.068, 22.71], [0.01, -0.203, 22.664], [-2.069, 1.809, 22.693], [-4.079, 3.774, 22.693], [-5.873, 5.841, 22.703], [0.156, 3.605, 22.8], [-1.892, 5.498, 22.559], [-3.856, 7.694, 22.604], [2.37, 5.354, 22.684], [0.268, 7.247, 22.662], [-5.985, 3.905, 24.637], [2.18, 3.448, 24.637], [0.073, 1.624, 24.637], [-1.903, 3.677, 24.637], [-3.878, 5.729, 24.637], [-5.854, 7.782, 24.637], [0.204, 5.501, 24.637], [-1.771, 7.554, 24.637], [-8.092, 2.08, 24.637], [2.312, 7.326, 24.637], [-4.01, 1.852, 24.637], [-6.051, 1.966, 26.6], [-8.026, 4.019, 26.6], [0.007, -0.315, 26.6], [-1.968, 1.738, 26.6], [-3.944, 3.79, 26.6], [-5.919, 5.843, 26.6], [0.139, 3.562, 26.6], [-1.837, 5.615, 26.6], [-3.812, 7.668, 26.6], [2.246, 5.387, 26.6], [0.27, 7.44, 26.6]]}, "structure_relaxed_by_DFT": {"cell_angstrom": [[4.346, 7.527, 0.0], [-10.14, 2.509, 0.0], [0.0, 0.0, 32.1]], "elements": ["Re", "Re", "Re", "Re", "Re", "Re", "Re", "Re", "Re", "Re", "Re", "Re", "B", "B", "B", "B", "B", "B", "B", "B", "B", "B", "B", "B", "B", "B", "B", "B", "B", "B", "B", "B", "B", "B", "B", "B", "Re", "Re", "Re", "Re", "Re", "Re", "Re", "Re", "Re", "Re", "Re", "Re", "B", "B", "B", "B", "B", "B", "B", "B", "B", "B", "B", "B", "B", "B", "B", "B", "B", "B", "B", "B", "B", "B", "B", "B", "Re", "Re", "Re", "Re", "Re", "Re", "Re", "Re", "Re", "Re", "Re", "Re", "B", "B", "B", "B", "B", "B", "B", "B", "B", "B", "B", "B", "B", "B", "B", "B", "B", "B", "B", "B", "B", "B", "B", "B", "Re", "Re", "Re", "Re", "Re", "Re", "Re", "Re", "Re", "Re", "Re", "Re", "B", "B", "B", "B", "B", "B", "B", "B", "B", "B", "B", "B", "B", "B", "B", "B", "B", "B", "B", "B", "B", "B", "B", "B", "Pt", "Pt", "Pt", "Pt", "Pt", "Pt", "Pt", "Pt", "Pt", "Pt", "Pt", "Pt", "Pt", "Pt", "Pt", "Pt", "Pt", "Pt", "Pt", "Pt", "Pt", "Pt", "Pt", "Pt", "Pt", "Pt", "Pt", "Pt", "Pt", "Pt", "Pt", "Pt", "Pt", "Pt", "Pt", "Pt", "Pt", "Pt", "Pt", "Pt", "Pt", "Pt", "Pt", "Pt"], "positions_angstrom": [[-5.783, 6.674, 18.302], [-2.872, 6.681, 18.281], [-0.079, 6.752, 18.314], [-7.255, 4.188, 18.301], [-4.319, 4.199, 18.312], [-1.427, 4.243, 18.257], [1.43, 4.205, 18.27], [-4.315, 9.148, 18.285], [-5.817, 1.664, 18.335], [-2.832, 1.717, 18.298], [0.009, 1.65, 18.274], [2.894, 6.669, 18.295], [-7.25, 5.857, 16.846], [-4.344, 5.847, 16.836], [-1.45, 5.876, 16.819], [-8.685, 3.326, 16.844], [-5.791, 3.347, 16.869], [-2.877, 3.361, 16.844], [-0.001, 3.347, 16.827], [-5.792, 8.349, 16.852], [-2.89, 8.352, 16.843], [0.011, 8.399, 16.874], [-1.44, 0.826, 16.845], [1.426, 5.878, 16.849], [-5.796, 6.683, 16.125], [-2.898, 6.691, 16.108], [-0.003, 6.715, 16.135], [-7.241, 4.182, 16.126], [-4.344, 4.179, 16.132], [-1.441, 4.2, 16.108], [1.447, 4.192, 16.11], [-4.337, 9.187, 16.125], [-5.794, 1.682, 16.147], [-2.884, 1.685, 16.133], [0.005, 1.666, 16.118], [2.896, 6.688, 16.13], [-7.243, 5.855, 14.603], [-4.347, 5.852, 14.603], [-1.445, 5.865, 14.59], [-8.689, 3.341, 14.606], [-5.794, 3.346, 14.616], [-2.896, 3.35, 14.604], [0.001, 3.345, 14.598], [-5.795, 8.362, 14.607], [-2.89, 8.363, 14.601], [0.002, 8.375, 14.62], [-1.448, 0.835, 14.603], [1.445, 5.862, 14.607], [-5.794, 6.691, 13.11], [-2.896, 6.692, 13.104], [-0.001, 6.698, 13.108], [-7.242, 4.182, 13.112], [-4.347, 4.183, 13.11], [-1.448, 4.187, 13.108], [1.449, 4.185, 13.11], [-4.343, 9.196, 13.111], [-5.793, 1.674, 13.11], [-2.897, 1.676, 13.113], [0.002, 1.67, 13.111], [2.898, 6.689, 13.112], [-7.244, 5.855, 12.374], [-4.347, 5.855, 12.375], [-1.448, 5.857, 12.368], [-8.691, 3.345, 12.375], [-5.795, 3.346, 12.379], [-2.897, 3.347, 12.375], [0.0, 3.345, 12.373], [-5.795, 8.364, 12.376], [-2.896, 8.365, 12.373], [0.001, 8.367, 12.38], [-1.449, 0.837, 12.374], [1.448, 5.856, 12.376], [-5.794, 6.691, 10.878], [-2.897, 6.691, 10.878], [0.0, 6.691, 10.878], [-7.243, 4.182, 10.878], [-4.346, 4.182, 10.878], [-1.449, 4.182, 10.878], [1.449, 4.182, 10.878], [-4.346, 9.2, 10.878], [-5.794, 1.673, 10.878], [-2.897, 1.673, 10.878], [0.0, 1.673, 10.878], [2.897, 6.691, 10.878], [-7.243, 5.854, 9.368], [-4.346, 5.854, 9.368], [-1.448, 5.854, 9.368], [-8.691, 3.345, 9.368], [-5.794, 3.345, 9.368], [-2.897, 3.345, 9.368], [0.0, 3.345, 9.368], [-5.794, 8.363, 9.368], [-2.897, 8.363, 9.368], [0.0, 8.363, 9.368], [-1.448, 0.836, 9.368], [1.449, 5.854, 9.368], [-5.794, 6.69, 8.676], [-2.897, 6.69, 8.676], [0.0, 6.69, 8.676], [-7.243, 4.182, 8.676], [-4.345, 4.182, 8.676], [-1.448, 4.182, 8.676], [1.449, 4.182, 8.676], [-4.345, 9.2, 8.676], [-5.794, 1.672, 8.676], [-2.897, 1.672, 8.676], [0.0, 1.672, 8.676], [2.898, 6.69, 8.676], [-7.242, 5.854, 7.167], [-4.345, 5.854, 7.167], [-1.448, 5.854, 7.167], [-8.691, 3.345, 7.167], [-5.794, 3.345, 7.167], [-2.896, 3.345, 7.167], [0.001, 3.345, 7.167], [-5.794, 8.363, 7.167], [-2.896, 8.363, 7.167], [0.001, 8.363, 7.167], [-1.448, 0.836, 7.167], [1.45, 5.854, 7.167], [-7.242, 7.526, 5.5], [-4.345, 7.526, 5.5], [-1.448, 7.526, 5.5], [-8.691, 5.017, 5.5], [-5.794, 5.017, 5.5], [-2.896, 5.017, 5.5], [0.001, 5.017, 5.5], [-5.794, 10.036, 5.5], [-7.242, 2.508, 5.5], [-4.345, 2.508, 5.5], [-1.448, 2.508, 5.5], [1.45, 7.526, 5.5], [1.45, 4.181, 5.547], [-5.793, 6.69, 5.547], [-2.896, 6.69, 5.547], [0.001, 1.672, 5.547], [-7.242, 4.181, 5.547], [-4.345, 4.181, 5.547], [-1.448, 4.181, 5.547], [2.898, 6.69, 5.547], [-4.345, 9.199, 5.547], [-5.793, 1.672, 5.547], [-2.896, 1.672, 5.547], [0.001, 6.69, 5.547], [-5.851, 3.451, 20.431], [2.795, 3.367, 20.41], [-0.019, 3.389, 20.272], [-2.748, 3.456, 20.405], [-4.3, 5.864, 20.428], [-5.721, 8.315, 20.389], [1.353, 5.902, 20.332], [-2.085, 7.348, 20.615], [-8.697, 3.238, 20.326], [2.988, 8.302, 20.358], [-4.193, 1.112, 20.427], [-6.127, 1.83, 22.576], [-8.025, 3.97, 22.682], [-0.049, -0.32, 22.623], [-2.102, 1.706, 22.658], [-4.084, 3.705, 22.657], [-5.925, 5.759, 22.663], [0.101, 3.488, 22.75], [-1.905, 5.44, 22.506], [-3.915, 7.627, 22.578], [2.277, 5.272, 22.661], [0.218, 7.23, 22.636], [-6.035, 3.818, 24.561], [2.13, 3.362, 24.561], [0.023, 1.537, 24.561], [-1.953, 3.59, 24.561], [-3.928, 5.643, 24.561], [-5.903, 7.696, 24.561], [0.154, 5.415, 24.561], [-1.821, 7.468, 24.561], [-8.142, 1.993, 24.561], [2.262, 7.24, 24.561], [-4.06, 1.765, 24.561], [-6.101, 1.879, 26.524], [-8.076, 3.932, 26.524], [-0.043, -0.402, 26.524], [-2.018, 1.651, 26.524], [-3.994, 3.704, 26.524], [-5.969, 5.757, 26.524], [0.089, 3.476, 26.524], [-1.887, 5.529, 26.524], [-3.862, 7.582, 26.524], [2.196, 5.301, 26.524], [0.22, 7.354, 26.524]]}, "work_of_adhesion_is_capped": "The calculated work to part is larger than the metal's own work of cohesion, so the work of adhesion is the latter. The work to part is the interface's, and a margin of under about 0.1 J/m² doesn't settle which would break first.", "notes_on_the_results": {"warnings": ["The first layer's atoms have moved sideways against one another by 0.9 Å in rms, so that layer has turned or rearranged under the rest of the film, and the results are for that structure. In PET-MAD this placing takes 4.85 J/m² to part, against a median of 4.78 for all 16."]}, "run_times": ["search of a film's placings with PET-MAD (188 atoms): 138 s on 16 vCPUs (Intel Xeon).", "r²SCAN+rVV10 relaxation of a slab, 6 runs (44 to 188 atoms): 50 to 1,665 s each on 16 vCPUs (AMD EPYC, Intel Xeon)."]}